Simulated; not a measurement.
{"formula": "Ba2GeTe4", "space_group": "Ama2", "property": "relaxed structure and formation energy", "method": {"name": "r²SCAN+rVV10", "program": "dft", "known_error": "On compounds with a large volume per atom in our tests, it missed measured formation enthalpies by 0.06 eV per atom and volumes by 1.7% on average. Its competing phases and elements may have used any of our builds. Put on one zero, their energies agreed within 0.13 meV per atom in nine of ten, but about one magnetic run in fifty ended in another state."}, "notes": ["A learned potential took the relaxation's first steps, and DFT finished it. No distortion of lower symmetry was looked for, except any that an order of spins or orbitals brings, so the crystal may be unstable against one.", "The values with spin–orbit coupling rest on a further run, with no atom moved. All the others leave it out.", "The hull is built from a list of measured and predicted phases of these elements, in the same method. Most of those were relaxed by a learned potential and then loosely by DFT, which in a few left the potential's cell as it was.", "A label such as Ba1 counts that element's sites, in the structure's order.", "The formation energy is relative to bcc Ba, diamond Ge and trigonal Te.", "Without spin–orbit coupling, a narrow gap in r²SCAN+rVV10 of a compound of Sb, Te, Hg or Tl can be too wide as well as too narrow.", "With spin–orbit coupling a gap in r²SCAN+rVV10 is usually too narrow, so it needn't be nearer the real one than the gap without."], "values": {"formation_energy_eV_per_atom": -1.234, "energy_above_hull_meV_per_atom": 37, "cohesive_energy_eV_per_atom": 3.88, "band_gap_eV": 0.91, "gap_is_direct": false, "least_direct_gap_eV": 1.04, "density_g_per_cm3": 5.26, "volume_Å3_per_atom": 38.72, "magnetic_order": "none", "formation_energy_with_spin_orbit_eV_per_atom": -1.23, "band_gap_with_spin_orbit_eV": 0.7, "least_direct_gap_with_spin_orbit_eV": 1.0, "dimensions_of_bonding": 3, "is_polar": true, "nearest_neighbours_Å": {"Ge–Te": 2.6, "Ba–Te": 3.37}, "neighbours": {"Ba1": "8 Te at 3.38 to 3.91 Å", "Ba2": "7 Te at 3.37 to 3.87 Å [1 more Te at 4.52 Å]", "Ge": "4 Te (1 at 2.60 and 3 at 2.61 Å) [GeTe₄ tetrahedron, angles 104 to 114°]", "Te1": "1 Ge at 2.61 Å and 3 Ba (1 at 3.37 and 2 at 3.38 Å)", "Te2": "1 Ge at 2.60 Å and 4 Ba (1 at 3.51, 2 at 3.52 and 1 at 3.63 Å)", "Te3": "1 Ge at 2.61 Å and 4 Ba at 3.49 to 3.91 Å"}, "lowest_mixture_of_other_formulas": [{"formula": "Ba2Ge2Te5", "space_group": "Pna2_1", "share_of_atoms": 0.429, "formation_energy_eV_per_atom": -1.027, "structure_is_from": "the Materials Project"}, {"formula": "Ba2GeTe5", "space_group": "Pnma", "share_of_atoms": 0.381, "formation_energy_eV_per_atom": -1.123, "structure_is_by_analogy": true}, {"formula": "BaTe", "space_group": "Fm-3m", "share_of_atoms": 0.191, "formation_energy_eV_per_atom": -2.114, "structure_is_from": "the Materials Project"}], "energy_above_that_mixture_meV_per_atom": 37}, "structure": {"cell": {"a": 11.383, "b": 11.529, "c": 8.26}, "sites": [["Ba", "4a", 0, 0, 0], ["Ba", "4b", 0.25, 0.1984, 0.4372], ["Ge", "4b", 0.25, 0.2781, 0.9632], ["Te", "4b", 0.25, 0.0798, 0.8104], ["Te", "4b", 0.25, 0.4317, 0.7321], ["Te", "8c", 0.0583, 0.2922, 0.1345]], "relaxed_in": "r²SCAN+rVV10", "before_relaxation": {"source": "a calculated one, made by putting other elements into a structure from the Materials Project or the Crystallography Open Database and relaxing it with the learned potential PET-OMat", "space_group": "Ama2", "cell": {"a": 11.622, "b": 11.795, "c": 8.328}, "sites": [["Ba", "4a", 0, 0, 0], ["Ba", "4b", 0.25, 0.1911, 0.4346], ["Ge", "4b", 0.25, 0.2789, 0.9618], ["Te", "4b", 0.25, 0.0809, 0.8142], ["Te", "4b", 0.25, 0.4275, 0.7232], ["Te", "8c", 0.0609, 0.2895, 0.1367]]}}, "notes_on_the_results": {"notes": ["Through its 8 Te, Ba1 shares faces with 2 Ba, edges with 6 Ba and 2 Ge, and corners with 4 Ba and 4 Ge. Through its 7 Te, Ba2 shares faces with 2 Ba, edges with 4 Ba and 2 Ge, and corners with 6 Ba and 3 Ge. Through its 4 Te, Ge shares edges with 4 Ba, and corners with 7 Ba.", "Another structure of this formula, one built by analogy with a form of Ba₂SiTe₄, in space group P2_1/m, lies 4 meV per atom below the crystal, which counts as a tie, and its volume is about 2% smaller.", "No moments survive from a start with parallel spins.", "The band gap is indirect, from Γ to the zone-boundary point k = (0, 1, 0). The least direct gap lies at the zone-boundary point k = (0, 1, 0). Here k is in the reciprocal axes of the conventional cell."]}, "run_times": {"relaxation_and_ground_state": ["The learned potential PET-MAD, first guess at the structure, which DFT may not use (14 atoms): 16 s on 4 vCPUs (AMD EPYC).", "r²SCAN+rVV10 single point, 2 runs (14 atoms): 28 s (32 k-points) and 36 s (18 k-points, spin-polarised) on 4 vCPUs (Intel Xeon 6975P-C).", "r²SCAN+rVV10 relaxation (14 atoms, 18 k-points, 6 steps): 44 s on 4 vCPUs (Intel Xeon 6975P-C).", "r²SCAN+rVV10 relaxation (14 atoms, 96 k-points, 2 steps): 22 s on 16 vCPUs (AMD EPYC).", "r²SCAN+rVV10 single point with band energies (14 atoms, 48 k-points, bands at 63 k-points): 91 s on 4 vCPUs (Intel Xeon 6975P-C).", "r²SCAN+rVV10 single point with band energies (14 atoms, 48 k-points, bands at 8 k-points): 15 s on 16 vCPUs (Intel Xeon).", "r²SCAN+rVV10+SOC single point with band energies (14 atoms, 32 k-points, bands at 10 k-points): 4 s on one H100 GPU.", "r²SCAN+rVV10+SOC single point with band energies (14 atoms, 32 k-points, with a search for the band edges over many further k-points): 45 s on 16 vCPUs (AMD EPYC).", "Together these used 36 vCPU-minutes and 4 s of an H100."]}}